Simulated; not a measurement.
{"formula": "ZrMo2", "space_group": "Fd-3m", "property": "surface energy and work function", "of": {"face": "(1 1 1)", "termination": "half a plane of Mo, with Zr at 0.55 Å beneath it as cut"}, "method": {"name": "r²SCAN on a slab", "program": "dft", "known_error": "In our r²SCAN tests, work functions were 0.2 eV too low on average and up to 0.7 (37 faces of 16 crystals), and five elements' mean surface energies within 21% of measurement; compounds' are untested."}, "notes": ["The surface stress is rough: in our test on one face of a metal, it went from 0.8 to 1.9 N/m with the mesh and the thickness.", "The cut leaves half of one plane on each side, and a face that ends in a whole plane can have very different values.", "The cut breaks 36.0 Zr–Mo (3.15 Å), 12.0 Mo–Mo (2.69 Å) and 12.0 Zr–Zr (3.29 Å) bonds per nm², for the two new faces together.", "The slab is bare and stoichiometric. A learned potential (PET-OMat) chose its cut and starting positions, from which r²SCAN relaxed it. A reconstruction may have been missed, and no other thickness was tried."], "caution": "The crystal's structure or ground state is in some doubt; see the notes after the results.", "structure": {"origin_choice": 2, "cell": {"a": 7.597}, "sites": [["Zr", "8a", 0.125, 0.125, 0.125], ["Mo", "16d", 0.5, 0.5, 0.5]], "relaxed_in": "r²SCAN", "starting_structure": "a measured one from the Crystallography Open Database", "slab": {"atoms": 48, "thickness_A": 17.5, "surface_cell": {"a": 5.37, "b": 9.3, "gamma": 90.0}}}, "values": {"surface_energy_J_per_m2": 2.9, "work_function_eV": 3.09, "tensile_surface_stress_averaged_over_directions_N_per_m": 1.9, "outer_atoms_move_out_from_slab_middle_A": {"Mo": -0.33}}, "ground_state": {"method": "r²SCAN", "program": "dft", "energy_above_hull_meV_per_atom": 0, "magnetic_order": "none"}, "notes_on_the_results": {"notes": ["Another cut of this face gives 2.88 J/m², as the mean of its two sides.", "The remaining notes are on the crystal's structure and ground state.", "Learned potentials relaxed some other structures of this formula and put them higher, and DFT didn't calculate them, so one may still be lower."]}, "run_times": {"this_property": ["The learned potential PET-OMat, first guess at the structure, which DFT may not use (6 atoms): 7 s on 4 vCPUs (Intel Xeon).", "The learned potential PET-OMat, screening and relaxations of candidate slabs, 4 runs (at most 112 atoms): from 32 s (1 face) to 2.3 min (7 faces) on 16 vCPUs (AMD EPYC), summing to 4.0 min.", "r²SCAN relaxation in a fixed cell, 2 runs (cell with vacuum, 5 steps): 76 s (24 atoms, 49 k-points) and 8.7 min (30 atoms, 35 k-points) on 4 vCPUs.", "r²SCAN relaxation in a fixed cell, 4 runs (cell with vacuum): from 74 s (48 atoms, 28 k-points, 6 steps) to 2.8 min (60 atoms, 20 k-points, 5 steps) on 16 vCPUs, summing to 7.2 min.", "r²SCAN single point, 8 runs: from 46 s (6 atoms, 1,815 k-points) to 4.8 min (12 atoms, 1,188 k-points) on 4 vCPUs, summing to 18 min.", "r²SCAN single point, 4 runs: from 62 s (12 atoms, 1,200 k-points) to 6.2 min (60 atoms, 48 k-points, cell with vacuum) on 16 vCPUs (Intel Xeon), summing to 11 min.", "Together these used 7.7 vCPU-hours.", "These runs were for 6 cuts of its faces together."]}}